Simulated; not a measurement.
{"material": "amorphous Si₅₈N₂₉C₈H₅ at 2.353 g/cm³", "nominal_atomic_percent": {"C": 8.0, "H": 5.0, "N": 29.0, "Si": 58.0}, "how_its_cells_were_made": "Learned potentials (NEPs) cooled 6 melts of about 100 atoms (starting temperature 3200 to 3900 K) at 7.1 to 31 K/ps, at the stated density. Of several coolings of each, the amorphous one of lowest energy was annealed by the learned potential PET-MAD. The amorphous ones were 1 from NEP89 and 5 from the NEP fitted to PBEsol. VASP, in r²SCAN+rVV10 without spin, then relaxed each glass's atoms at 0 K. Springs hindered gas molecules from forming while it was hot. The density is an input. So fast a quench leaves far more dangling bonds than a real film has, and the composition may really crystallise or unmix.", "cell": "Number 3 of 6. One cell's values scatter about the glass's.", "atoms_in_the_cell": {"C": 8, "H": 5, "N": 29, "Si": 58}, "structure": {"method": "A learned potential's quench, last relaxed in r²SCAN+rVV10 by our DFT code.", "cubic_cell_side_angstrom": 11.466, "positions_angstrom": {"C": [[10.59, 4.79, 7.61], [1.66, 6.33, 11.24], [9.67, 3.67, 2.89], [4.2, 5.24, 1.23], [6.43, 10.24, 0.44], [8.71, 9.31, 10.02], [0.7, 5.62, 2.68], [6.56, 7.37, 1.65]], "H": [[6.35, 1.82, 0.69], [6.85, 4.69, 1.72], [1.43, 0.29, 10.18], [3.76, 10.52, 10.58], [1.3, 3.06, 7.55]], "N": [[10.84, 10.75, 0.04], [11.42, 7.52, 8.9], [8.46, 3.25, 0.18], [10.19, 5.96, 4.73], [6.32, 5.04, 10.71], [10.75, 7.87, 0.16], [10.67, 4.89, 0.42], [8.62, 6.29, 10.81], [9.03, 9.39, 1.81], [2.79, 2.32, 0.68], [8.55, 6.66, 8.17], [10.98, 8.77, 4.05], [1.94, 11.21, 1.19], [10.51, 7.76, 6.6], [3.79, 8.43, 9.01], [6.26, 10.24, 8.82], [9.11, 10.9, 4.43], [5.68, 8.89, 6.85], [11.08, 2.08, 0.84], [11.09, 11.24, 2.64], [6.89, 10.21, 3.27], [8.45, 8.19, 4.25], [9.34, 6.54, 2.14], [7.77, 0.78, 10.16], [6.35, 7.55, 9.46], [6.02, 5.19, 7.89], [1.56, 9.16, 10.63], [8.63, 0.62, 1.35], [4.02, 8.22, 0.35]], "Si": [[9.99, 7.67, 4.98], [0.86, 5.09, 0.92], [8.15, 7.75, 2.52], [0.99, 4.49, 7.87], [1.26, 8.87, 4.04], [7.73, 1.65, 0.2], [8.04, 4.61, 10.55], [7.31, 1.08, 6.72], [8.64, 1.18, 8.67], [7.16, 10.53, 10.26], [4.85, 4.84, 6.59], [8.87, 1.12, 4.89], [9.93, 3.42, 1.06], [3.21, 3.96, 0.21], [2.29, 8.3, 6.11], [1.87, 7.03, 2.84], [1.18, 2.7, 1.37], [10.39, 0.5, 1.21], [7.63, 10.6, 1.73], [1.35, 2.69, 3.75], [5.5, 8.8, 1.17], [0.03, 8.82, 7.61], [10.55, 2.75, 4.36], [1.07, 10.73, 11.18], [3.16, 6.82, 0.9], [7.43, 4.69, 5.24], [10.31, 5.47, 3.1], [10.07, 10.03, 3.3], [9.82, 9.34, 0.09], [4.43, 0.66, 3.3], [3.55, 6.68, 8.7], [5.16, 9.85, 3.34], [5.57, 2.73, 3.51], [5.45, 6.13, 4.67], [4.75, 8.49, 5.43], [7.98, 3.04, 3.61], [3.32, 0.8, 1.31], [6.98, 10.16, 7.02], [2.43, 0.8, 4.52], [6.09, 5.7, 0.95], [7.71, 5.2, 7.52], [9.34, 10.19, 8.33], [9.13, 3.71, 8.57], [3.3, 9.11, 10.5], [1.34, 10.99, 2.86], [9.83, 6.43, 0.5], [7.76, 9.78, 4.74], [5.92, 2.87, 5.85], [2.23, 5.16, 9.85], [5.46, 8.76, 8.57], [10.26, 6.62, 7.9], [10.0, 4.59, 5.79], [2.05, 4.94, 4.08], [0.6, 7.72, 10.53], [8.06, 7.52, 9.64], [5.63, 5.97, 9.38], [2.53, 5.87, 6.63], [4.26, 4.76, 3.11]]}}, "density": {"method": "It's an input.", "g_per_cm3": 2.35}, "pressure": {"method": "The static pressure at that density, in r²SCAN+rVV10 by our DFT code.", "known_error": "It was within 1.5 GPa of VASP's in 19 films. It depends on the quench, and isn't a prediction of a deposited film's stress.", "gpa": -4.1}, "thermal_conductivity": {"method": "Calculated by the harmonic theory of Allen and Feldman, in r²SCAN+rVV10 without spin, by our plane-wave PAW DFT code. That relaxed the cell's atoms again at its volume, to 0.003 eV/Å, and found its force constants by perturbation theory, at 500 eV and the k-point (¼, ¼, ¼). They were interpolated to 4×4×4 wavevectors. The long-ranged forces of the Born charges are left out in this cell, where the filled and empty levels at that k-point, which may be a defect's, lie within 0.5 eV, and the levels there are smeared by 0.05 eV. A mode's diffusivity sums its couplings to the others by the heat flux, and we gave that sum's delta function a Gaussian's standard deviation of 1.4 meV, which is four spacings of the lower half of the modes. The modes have Bose–Einstein statistics, and the structure is frozen at every temperature. Anharmonicity, the long free paths of sound waves, any electrons' heat and a film's interfaces are left out.", "known_error": "It failed its check, and can read far too low. For 17 films of silicon nitride, silicon and carbon at room temperature, it gave a median 0.7 of the measured value, and 0.4 to 1.0 for eight in ten. It told them apart no better than one constant does. Hydrogenated silicon came out at a third of the measured value, and a bulk diamond-like carbon at under a tenth. Three carbon films read 0.8 to 1.5 at room temperature, and 0.4 to 0.9 at 100 K.", "cautions": ["Some of these results are doubtful; see the notes after them."], "at_300_k_w_per_m_k": 0.772, "along_x_y_and_z_at_300_k_w_per_m_k": [0.74, 0.843, 0.732], "by_temperature_w_per_m_k": {"100 K": 0.368, "150 K": 0.538, "200 K": 0.649, "250 K": 0.722, "300 K": 0.772, "400 K": 0.832, "500 K": 0.865, "600 K": 0.885}, "notes_on_the_results": {"cautions": ["In this cell, halving or doubling the Gaussian changes the value at 100 K by 13%."]}}, "run_times": ["r²SCAN+rVV10 relaxation, perturbation theory and Allen–Feldman sums in our DFT code (100 atoms): 622 s on 16 vCPUs (AMD EPYC)."]}